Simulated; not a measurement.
{"material": "amorphous SiO₂/largely crystalline HfO₂ with an oxide layer of 75% B and 25% Sn", "family": "dipole layers between amorphous silica and largely crystalline hafnia", "design": {"dopant": "Sn", "codopant": "B", "share": 75}, "added_cations_1e14_per_cm2": {"B": 5.44, "Sn": 1.81}, "method": "Learned potentials made this structure. NEP89 quenched the two films, and PET-MAD relaxed them, and then, with every mass set to 25 u, melted the middle of the stack at 5000 K, held it at 3200 K for 4.5 ps, cooled it to 1400 K in 9 ps and then to 100 K, and relaxed it. r²SCAN at 500 eV (PAW, Γ point, dipole correction) then relaxed it for up to 12 steps, towards 0.12 eV/Å. Atoms tagged 0 stayed where the potentials put them, and those tagged 2 moved as one body. The undoped stacks' and crystalline oxides' values were calculated beforehand in the DFT code, with the same PAW files. A threshold shift is the vacuum step of a blank, which is the same stack with a layer of HfO₂, less this stack's.", "check_against_measurements": "This method missed its check: for six elements, differences between mean shifts were 0.32 V off, where 0.25 was allowed and predicting no change gives 0.44. That supports a large change's direction, and not its size. The other quantities are unchecked. No measured shift was compared for B. No measured shift was compared for Sn.", "limits": "There is no silicon channel, gate metal or fixed charge, and the layer was put at the interface by hand. The potentials have no explicit long-range electrostatics. PET-MAD's energies favour large dipoles more than r²SCAN's do, so it probably exaggerates differences between layers. The slab's free faces can set its gap. The melt's height is fixed by an assumed volume for each oxide, which the added thickness mostly repeats.", "note": "This is one small glass. Its step scatters from glass to glass by 0.6 to 1.2 V, depending on the layer, so only the mean of many is a prediction. A state's shares are as the DFT code divides it among the atoms, and another division would give other shares.", "zero_of_the_shifts": "The blank only adds HfO₂ to HfO₂, which should shift nothing, yet its vacuum step lies 0.26 ± 0.05 V from that of the stack with no layer, for an unknown cause. So the zero of these shifts is unsure by about that much, and those from the blank were mostly more negative than the measured ones. This layer's mean shift is negative from the blank and positive from the stack with no layer, so the calculation doesn't show which way it moves a threshold.", "threshold_shift_of_all_cells_V": {"mean": -0.013, "standard_error": 0.08, "cells": 111, "mean_from_the_stack_with_no_layer": 0.24}, "r2SCAN": {"vacuum_step_hafnia_less_silica_eV": -1.835, "slab_gap_eV": 2.382, "highest_filled_state_shares": {"O": 0.95, "Si": 0.01, "Hf": 0.01, "B": 0.02, "Sn": 0.01}, "lowest_empty_state_shares": {"O": 0.55, "Si": 0.03, "Hf": 0.04, "B": 0.02, "Sn": 0.36}, "threshold_shift_V": 0.334, "largest_force_left_eV_per_angstrom": 1.516, "dopants": {"B": {"effective_coordination_number": 3.12, "oxygen_bond_angstrom": 1.387, "share_of_its_oxygens_on_Si": 0.35, "share_of_its_oxygens_on_Hf": 0.53}, "Sn": {"effective_coordination_number": 4.12, "oxygen_bond_angstrom": 2.01, "share_of_its_oxygens_on_Si": 0.33, "share_of_its_oxygens_on_Hf": 0.67}}, "Si_O_Si_bridges": 42, "oxygens_on_one_Si": 12, "O_O_bonds": 0}, "structure_from_the_learned_potentials": {"cell_angstrom": [10.5, 10.5, 29.0], "elements": "O Si O O O O Si O O O Si O O O Si O O Si O Si O Si O O O Si O Si Si O Si Si O O O O Si O O O O O Si O O O O O Si Si Si Si O O O O O O O O Si O O Si Si Si O O Si O Si O O Hf O Hf Hf Hf Hf O Hf O Hf Hf O O Hf O Hf O Hf O Hf O O Hf O O O Hf O Hf O O O O O O O O O O Hf O O O O O O O O O O O Hf Hf Hf O Hf O O Hf O O O O Hf O Hf O Hf O O O B B O O O O O O B O B B O Sn O O O B Sn O O", "tags": "010100001001101001000101011101000010001111011110110101011011111010010011112211221221121212112222111112212221122121222111122212211112121112222121111111111111111111111", "positions_angstrom": [[2.121, 7.28, 5.282], [6.793, 8.523, 9.873], [10.264, 1.556, 8.017], [6.884, 1.83, 13.797], [2.691, 8.242, 7.771], [8.355, 8.876, 6.836], [4.831, 10.38, 6.166], [0.05, 10.174, 6.056], [7.849, 10.333, 12.585], [6.27, 8.581, 8.404], [0.687, 0.964, 6.793], [3.739, 9.802, 12.378], [1.667, 2.717, 9.772], [10.127, 7.461, 5.653], [2.708, 8.825, 13.184], [0.096, 8.623, 8.069], [5.405, 4.219, 6.432], [4.839, 5.35, 10.23], [1.073, 3.748, 7.622], [0.381, 2.865, 8.776], [3.674, 9.359, 5.587], [9.068, 3.515, 11.17], [3.021, 3.514, 5.759], [10.157, 9.268, 12.071], [0.8, 4.905, 5.298], [6.649, 2.2, 15.35], [8.068, 8.586, 15.522], [7.1, 1.265, 12.33], [0.868, 6.426, 5.866], [6.0, 5.466, 11.398], [1.425, 3.586, 6.046], [3.498, 0.993, 8.388], [4.831, 1.484, 5.692], [4.603, 10.494, 7.758], [8.128, 9.375, 10.239], [6.742, 6.724, 6.675], [9.913, 8.779, 6.607], [4.023, 2.496, 7.99], [3.636, 0.552, 9.976], [1.765, 5.085, 11.106], [8.095, 7.594, 12.165], [8.531, 5.024, 11.465], [6.857, 8.356, 6.918], [3.804, 6.576, 10.445], [2.215, 7.594, 12.254], [9.628, 3.463, 9.626], [7.262, 6.969, 9.949], [1.055, 6.288, 7.484], [2.288, 6.614, 11.003], [7.474, 6.246, 11.386], [1.317, 7.613, 8.374], [7.913, 6.99, 15.174], [0.813, 2.128, 5.643], [7.327, 6.133, 16.448], [2.126, 0.716, 7.536], [5.666, 1.026, 11.597], [4.003, 3.95, 10.519], [6.137, 9.443, 5.922], [7.949, 2.359, 11.443], [1.329, 7.34, 9.925], [4.618, 10.372, 11.139], [2.132, 2.625, 12.193], [1.531, 3.387, 15.871], [5.452, 5.758, 7.045], [8.575, 9.124, 11.791], [3.242, 7.932, 6.254], [4.287, 6.706, 6.438], [5.532, 9.082, 10.725], [4.372, 2.923, 6.447], [5.309, 5.519, 8.652], [2.45, 3.622, 10.921], [1.444, 9.826, 13.48], [6.045, 4.362, 18.168], [7.525, 5.94, 18.481], [2.55, 3.418, 21.697], [4.301, 4.832, 22.183], [5.403, 5.334, 14.82], [9.618, 3.062, 19.661], [4.3, 10.08, 22.196], [6.055, 5.944, 21.902], [4.312, 5.576, 18.224], [9.549, 3.415, 21.701], [0.8, 4.83, 22.183], [2.438, 8.613, 19.548], [3.801, 5.39, 13.745], [2.55, 0.692, 21.9], [9.589, 8.334, 19.538], [4.299, 8.706, 23.668], [0.719, 0.5, 18.25], [7.796, 3.457, 23.656], [6.103, 8.796, 19.48], [8.055, 2.476, 16.053], [9.551, 2.164, 23.285], [2.55, 8.666, 21.713], [4.297, 3.46, 23.654], [0.802, 10.078, 22.196], [10.484, 0.876, 16.236], [9.458, 6.578, 18.266], [4.302, 1.966, 19.664], [0.852, 5.822, 18.356], [4.182, 5.968, 16.263], [7.802, 4.83, 22.186], [0.8, 6.264, 23.714], [7.962, 4.584, 19.969], [4.301, 1.021, 23.713], [6.048, 3.42, 21.699], [6.048, 8.668, 21.713], [9.431, 6.637, 14.698], [10.05, 3.917, 17.823], [0.801, 1.02, 23.715], [0.803, 3.459, 23.654], [10.362, 3.285, 12.111], [2.551, 7.411, 23.292], [2.867, 6.795, 18.788], [7.806, 6.264, 23.716], [9.55, 0.687, 21.905], [6.053, 0.693, 21.902], [0.763, 7.308, 19.802], [0.9, 5.656, 13.863], [7.815, 10.111, 19.919], [0.694, 9.818, 20.075], [9.552, 5.942, 21.898], [9.549, 8.664, 21.711], [4.3, 6.265, 23.712], [5.991, 2.975, 19.628], [7.799, 10.078, 22.198], [6.051, 2.168, 23.284], [5.666, 6.975, 18.682], [2.62, 2.987, 19.644], [0.864, 1.943, 19.821], [4.279, 9.437, 20.065], [2.551, 2.169, 23.282], [6.756, 1.301, 18.382], [2.549, 5.944, 21.898], [0.832, 4.511, 20.041], [2.186, 9.711, 17.976], [9.966, 2.936, 16.057], [7.801, 1.019, 23.718], [9.552, 7.41, 23.292], [0.801, 8.706, 23.668], [6.052, 7.413, 23.294], [4.23, 4.523, 20.058], [7.796, 8.704, 23.67], [7.74, 7.538, 19.791], [0.475, 10.222, 12.618], [2.127, 3.158, 17.022], [6.812, 6.525, 14.057], [0.265, 1.039, 12.366], [2.593, 4.225, 17.892], [3.109, 8.14, 14.569], [5.932, 0.971, 16.158], [6.094, 9.664, 17.714], [0.792, 2.298, 12.264], [9.629, 4.284, 14.683], [6.236, 0.451, 17.371], [7.935, 0.967, 19.294], [9.212, 1.252, 18.67], [9.943, 9.333, 15.793], [5.685, 3.481, 15.295], [2.184, 1.98, 17.716], [7.783, 2.055, 20.243], [10.178, 5.502, 14.406], [2.443, 6.261, 14.94], [1.307, 6.42, 16.547], [9.912, 9.305, 17.815]]}, "structure_after_r2SCAN": {"cell_angstrom": [10.5, 10.5, 29.0], "elements": "O Si O O O O Si O O O Si O O O Si O O Si O Si O Si O O O Si O Si Si O Si Si O O O O Si O O O O O Si O O O O O Si Si Si Si O O O O O O O O Si O O Si Si Si O O Si O Si O O Hf O Hf Hf Hf Hf O Hf O Hf Hf O O Hf O Hf O Hf O Hf O O Hf O O O Hf O Hf O O O O O O O O O O Hf O O O O O O O O O O O Hf Hf Hf O Hf O O Hf O O O O Hf O Hf O Hf O O O B B O O O O O O B O B B O Sn O O O B Sn O O", "tags": "010100001001101001000101011101000010001111011110110101011011111010010011112211221221121212112222111112212221122121222111122212211112121112222121111111111111111111111", "positions_angstrom": [[2.121, 7.28, 5.282], [6.808, 8.537, 9.865], [10.264, 1.556, 8.017], [6.728, 1.874, 13.838], [2.691, 8.242, 7.771], [8.355, 8.876, 6.836], [4.831, 10.38, 6.166], [0.05, 10.174, 6.056], [7.813, 10.35, 12.69], [6.27, 8.581, 8.404], [0.687, 0.964, 6.793], [3.753, 9.838, 12.369], [1.658, 2.766, 9.799], [10.127, 7.461, 5.653], [2.75, 8.867, 13.202], [0.096, 8.623, 8.069], [5.405, 4.219, 6.432], [4.839, 5.359, 10.219], [1.073, 3.748, 7.622], [0.381, 2.865, 8.776], [3.674, 9.359, 5.587], [9.087, 3.506, 11.219], [3.021, 3.514, 5.759], [10.096, 9.275, 12.133], [0.8, 4.905, 5.298], [6.945, 2.287, 15.363], [8.18, 9.184, 15.578], [7.067, 1.274, 12.373], [0.868, 6.426, 5.866], [6.03, 5.533, 11.357], [1.425, 3.586, 6.046], [3.498, 0.993, 8.388], [4.831, 1.484, 5.692], [4.603, 10.494, 7.758], [8.098, 9.417, 10.315], [6.742, 6.724, 6.675], [9.913, 8.779, 6.607], [4.023, 2.496, 7.99], [3.635, 0.555, 9.976], [1.792, 5.11, 11.214], [8.012, 7.581, 12.198], [8.547, 5.023, 11.468], [6.857, 8.356, 6.918], [3.802, 6.578, 10.421], [2.315, 7.592, 12.298], [9.636, 3.427, 9.678], [7.376, 6.999, 9.877], [1.055, 6.288, 7.484], [2.304, 6.639, 11.021], [7.519, 6.258, 11.298], [1.317, 7.613, 8.374], [8.1, 7.503, 15.497], [0.813, 2.128, 5.643], [7.693, 6.776, 16.886], [2.126, 0.716, 7.536], [5.685, 1.015, 11.571], [4.011, 3.965, 10.562], [6.137, 9.443, 5.922], [7.959, 2.367, 11.538], [1.335, 7.34, 9.937], [4.627, 10.364, 11.115], [2.133, 2.638, 12.221], [1.658, 3.74, 16.266], [5.452, 5.758, 7.045], [8.518, 9.131, 11.867], [3.242, 7.932, 6.254], [4.287, 6.706, 6.438], [5.521, 9.053, 10.715], [4.372, 2.923, 6.447], [5.309, 5.519, 8.652], [2.452, 3.643, 10.954], [1.445, 9.795, 13.479], [6.356, 4.776, 18.47], [7.824, 6.362, 18.845], [2.825, 3.824, 22.01], [4.576, 5.238, 22.496], [5.705, 5.555, 15.13], [9.881, 3.442, 19.976], [4.575, 10.485, 22.509], [6.33, 6.35, 22.215], [4.606, 5.968, 18.541], [9.824, 3.82, 22.014], [1.075, 5.236, 22.496], [2.732, 8.984, 19.883], [4.046, 5.458, 14.145], [2.825, 1.098, 22.213], [9.863, 8.74, 19.866], [4.574, 9.111, 23.981], [1.054, 0.855, 18.57], [8.071, 3.863, 23.968], [6.371, 9.195, 19.819], [8.538, 1.993, 15.792], [9.826, 2.569, 23.598], [2.824, 9.072, 22.026], [4.572, 3.866, 23.966], [1.076, 10.484, 22.509], [10.872, 1.279, 16.527], [9.766, 6.977, 18.664], [4.611, 2.354, 19.982], [1.165, 6.25, 18.696], [4.534, 6.204, 16.572], [8.077, 5.236, 22.499], [1.075, 6.67, 24.026], [8.226, 4.969, 20.308], [4.576, 1.427, 24.026], [6.322, 3.826, 22.012], [6.323, 9.073, 22.026], [9.577, 7.082, 15.005], [10.079, 4.263, 18.094], [1.076, 1.426, 24.028], [1.078, 3.864, 23.966], [10.355, 3.293, 12.21], [2.826, 7.817, 23.605], [3.14, 7.17, 19.102], [8.081, 6.67, 24.029], [9.825, 1.093, 22.218], [6.327, 1.098, 22.215], [1.058, 7.732, 20.136], [1.011, 6.004, 14.188], [8.074, 10.532, 20.204], [0.957, 10.221, 20.362], [9.827, 6.348, 22.211], [9.823, 9.069, 22.024], [4.575, 6.671, 24.025], [6.283, 3.404, 19.951], [8.074, 10.483, 22.511], [6.326, 2.574, 23.596], [5.924, 7.372, 19.052], [2.926, 3.352, 19.977], [1.138, 2.333, 20.098], [4.56, 9.839, 20.369], [2.826, 2.574, 23.595], [7.022, 1.744, 18.626], [2.824, 6.35, 22.21], [1.081, 4.892, 20.301], [2.458, 10.04, 18.291], [10.186, 3.378, 16.341], [8.076, 1.425, 24.031], [9.827, 7.816, 23.605], [1.076, 9.111, 23.981], [6.327, 7.819, 23.607], [4.515, 4.899, 20.353], [8.071, 9.11, 23.982], [8.02, 7.956, 20.138], [0.459, 10.205, 12.653], [2.374, 3.504, 17.378], [6.915, 6.988, 14.519], [0.282, 1.031, 12.387], [2.878, 4.559, 18.209], [3.265, 8.281, 14.603], [6.209, 1.294, 16.398], [6.409, 10.071, 18.021], [0.798, 2.295, 12.296], [9.708, 4.72, 15.07], [6.481, 0.864, 17.672], [8.197, 1.371, 19.579], [9.454, 1.651, 18.885], [9.29, 10.567, 16.405], [6.468, 3.766, 15.497], [2.505, 2.313, 18.014], [8.066, 2.44, 20.538], [10.295, 5.943, 14.744], [2.656, 6.448, 15.196], [1.624, 6.682, 16.855], [10.034, 9.754, 18.078]]}, "run_times": ["melt and quench of 2 cells with the learned potential PET-MAD, 64 runs (165 atoms): 3,891 to 7,274 s each on 4 vCPUs (AMD EPYC).", "r²SCAN relaxation, 127 runs (165 atoms): 132 to 909 s each on 16 vCPUs (AMD EPYC, Intel Xeon).", "HSE06 single point, 4 runs (165 atoms): 714 to 772 s each on 16 vCPUs (Intel Xeon)."]}